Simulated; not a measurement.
{"formula": "Ca2B6O11", "space_group": "P2_1/c", "property": "point defect", "of": {"defect": "interstitial H"}, "method": {"name": "r²SCAN supercell at one k-point, searched from several starting structures in PBEsol, corrected for its size, and set against HSE06's band edges", "program": "VASP 6.6.1, with our DFT code for the band edges and the permittivity, and pydefect 0.10.1 for the correction", "known_error": "Hydrogen's levels were 0.07 eV from measured ones on average in eight semiconductors, though in wide gaps it came out deep where a shallow state is also seen; formation energies were 0.5 eV off for Schottky and Frenkel pairs, nearly all in halides, and a like calculation of neutral oxygen vacancies was 0.8 eV off."}, "notes": ["Charges from +1 to −1 were calculated, in a supercell of 76 atoms whose images lie 8.6 Å apart. There, at one mean-value k-point, away from Γ, VASP relaxed ten defect structures with PBEsol, and then, with r²SCAN, the best at each charge that the defect held. A relaxation stops, often at its first step in the second functional, once it is predicted to gain under 4 meV more in the first or 8 meV in the second, and that gain is counted. One that runs out of steps may have up to 50 meV left. The size correction (after Kumagai and Oba) uses a static permittivity of 6.6 to 7.3 by axis.", "Only its likeliest places were calculated, so a lower one may have been missed. Only the nearest neighbours are listed, so longer bonds may be left out. HSE06 often makes so wide a gap too narrow, by a few tenths of an eV or, in the widest, by over 2 eV, so levels may lie further from one edge or both than is given, and one just inside the true gap may be missed. The edges' error also passes into the formation energies of charged states, and of those with a shallow or localised carrier.", "The remaining notes are on the crystal's structure and ground state.", "The gap in r²SCAN is typically 20 to 30% too narrow, by our tests."], "caution": "Some of these results are doubtful; see the notes after them.", "structure": {"cell": {"a": 8.568, "b": 10.724, "c": 8.631, "beta": 111.31}, "sites": [["Ca", "4e", 0.0251, 0.0085, 0.2814], ["Ca", "4e", 0.4157, 0.1615, 0.6406], ["B", "4e", 0.0092, 0.2495, 0.9881], ["B", "4e", 0.196, 0.237, 0.3073], ["B", "4e", 0.24, 0.6157, 0.6212], ["B", "4e", 0.2852, 0.6554, 0.1006], ["B", "4e", 0.287, 0.0635, 0.9599], ["B", "4e", 0.4163, 0.08, 0.267], ["O", "4e", 0.0709, 0.1988, 0.1543], ["O", "4e", 0.0803, 0.6527, 0.6261], ["O", "4e", 0.1142, 0.6351, 0.0287], ["O", "4e", 0.1437, 0.195, 0.4448], ["O", "4e", 0.2199, 0.5506, 0.463], ["O", "4e", 0.2239, 0.1241, 0.8075], ["O", "4e", 0.326, 0.5352, 0.7647], ["O", "4e", 0.3458, 0.7264, 0.6376], ["O", "4e", 0.362, 0.1803, 0.3462], ["O", "4e", 0.3983, 0.5582, 0.1378], ["O", "4e", 0.3997, 0.1189, 0.0959]], "relaxed_in": "r²SCAN", "starting_structure": "a calculated one from the Materials Project"}, "values": {"host_band_gap_eV": 7.52, "stable_charges": [1, -1], "transition_levels": [{"charges": "+1/-1", "above_valence_band_eV": 3.79, "below_conduction_band_eV": 3.73}], "formation_energy_with_fermi_level_at_valence_band_top_eV": {"+1": -1.88, "-1": 5.71}, "formation_energy_with_fermi_level_in_mid_gap_eV": 1.89, "growth_for_these_energies": {"favours_the_defect": "most", "chemical_potentials_from_elements_at_0_K_eV": {"H": -0.71}, "in_equilibrium_with": ["H₂ gas at 1000 K and 1 bar"]}}, "ground_state": {"method": "r²SCAN", "program": "our DFT code", "energy_above_hull_meV_per_atom": 0, "magnetic_order": "none"}, "notes_on_the_results": {"notes": ["Aligned by the mean electrostatic potential, HSE06's valence-band top lies 0.86 eV below r²SCAN's, and its conduction-band bottom 0.35 eV above r²SCAN's, whose gap is 6.31 eV with the supercell's settings. Unless it is said below, a deep level stays put while those edges move, so its depth changes by that edge's shift.", "The level (+1/−1) takes more than one electron at once (negative U), and there the charge 0 lies 0.75 eV higher with its hole self-trapped (and its self-interaction taken out).", "At a charge of +1, it has 1 O at 1.00 Å. At a charge of −1, it has 1 B at 1.24 Å.", "These further numbers aren't settled. The distortion that traps the hole costs 1.90 eV, so that its light would peak at 2.58 eV.", "With the Fermi level at the valence-band top, the formation energy is 2.66 eV at a charge of 0. By these runs that charge is never stable.", "H₂ is taken as no richer than at 1000 K and 1 bar, and all else is at 0 K. Steam and hydrogen's other gaseous compounds are counted only as solids at 0 K, so in a crystal that hydrogen reduces easily the true formation energy is higher. With the Fermi level less than 1.88 eV above the valence-band top, or less than 1.82 eV below the conduction-band bottom, its energy is below zero, so it would form until it had pushed the Fermi level back."]}, "run_times": {"this_property": ["Our DFT code, r²SCAN single point (76 atoms, 16 k-points): 23 s on 16 vCPUs (Intel Xeon).", "Our DFT code, HSE06 single point (76 atoms, 8 k-points): 2.4 min on 32 vCPUs (Intel Xeon).", "Our DFT code, r²SCAN single point with band energies (76 atoms, 36 k-points, bands at 4 k-points): 23 s on 16 vCPUs (Intel Xeon).", "Our DFT code, r²SCAN DFPT Γ-point phonons, permittivity and Born charges with their ground state (76 atoms, 16 k-points, further k-points of its own for the field's response): 12 min on 16 vCPUs (Intel Xeon).", "pydefect, finite-size charge corrections, 17 runs: 1 to 5 s each on 4 vCPUs (AMD EPYC), summing to 50 s.", "Its runs, timed or not, include those on the perfect crystal, and any on an element, but not those behind its hull of competing phases."]}}